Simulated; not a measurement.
{"formula": "YGa2", "space_group": "P6/mmm", "property": "electric field gradients and quadrupole couplings", "method": {"name": "r²SCAN", "program": "dft", "known_error": "In our tests on 74 crystals, 83 quadrupole couplings of various elements lay typically 10% from the measured ones, and within 25% four times in five, though small ones can be far off."}, "notes": ["The gradients are for atoms at rest. Vzz is the tensor's principal value of largest size. A coupling is the size of eQVzz/h, for the isotope's tabulated quadrupole moment Q (Stone, IAEA, INDC(NDS)-0833, 2021)."], "caution": "Some of these results are doubtful; see the notes after them.", "values": {"sites": {"Y": {"Vzz_1e21_V_per_m2": 1.47, "asymmetry": 0.0}, "Ga": {"Vzz_1e21_V_per_m2": 0.72, "asymmetry": 0.0, "Vzz_axis": "along c", "isotope": "69Ga", "quadrupole_coupling_size_MHz": 2.97, "highest_NQR_line_MHz": 1.49}}}, "structure": {"cell": {"a": 4.176, "c": 4.135}, "sites": [["Y", "1a", 0, 0, 0], ["Ga", "2d", "1/3", "2/3", 0.5]], "relaxed_in": "r²SCAN", "starting_structure": "a measured one from the Crystallography Open Database"}, "ground_state": {"method": "r²SCAN", "program": "dft", "energy_above_hull_meV_per_atom": 0, "magnetic_order": "none"}, "notes_on_the_results": {"notes": ["By Löwdin's projections, Ga's p orbital along the axis of Vzz holds 0.89 electrons, and the two across it 0.79 each on average. These counts move charge from anions to cations, so they compare only between sites with like neighbours, and to about 0.03 electron. So small an imbalance says little about the gradient.", "At Y, a coarser mesh of k-points may change the gradient by up to a quarter, or by 0.04 × 10²¹ V/m² where it is small.", "The remaining notes are on the crystal's structure and ground state.", "Learned potentials relaxed some other structures of this formula and put them higher, and DFT didn't calculate them, so one may still be lower."]}, "run_times": {"this_property": ["r²SCAN single point with electric field gradients (3 atoms, 27×27×27 k-mesh): 9 s on 16 vCPUs (Intel Xeon).", "r²SCAN single point with electric field gradients (3 atoms, 20×20×20 k-mesh): 8 s on 4 vCPUs (AMD EPYC).", "r²SCAN single point (3 atoms, 16×16×16 k-mesh): 13 s on 4 vCPUs (Intel Xeon).", "Together these used 3.8 vCPU-minutes."]}}